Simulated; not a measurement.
{"property": "capture of carriers at a defect's level", "host": "monoclinic HfO₂", "formula": "HfO2", "space_group": "P2_1/c", "defect": "an interstitial B", "symbol": "B_i", "level": "(-2/-3)", "method": "Every value is calculated by DFT, and not measured, in our plane-wave PAW DFT code. Each is under its method's name: the screened hybrid HSE06; DD-r²SCAN, which is r²SCAN with a share of 1/ε∞ = 0.22 of unscreened exact exchange; the middle-range hybrid HISS; or plain r²SCAN, whose gap is too narrow. The cell has 144 sites, on r²SCAN's lattice, with one mean-value k-point and smooth cutoffs centred on 510 eV (HSE06 and HISS) and 540 eV (DD-r²SCAN and r²SCAN). Each charge's start came from a search of many sites, shapes and spins in r²SCAN and HSE06. HSE06 relaxed those starts. To find two states that a downhill path joins, one charge's structure is then given the other charge and relaxed. Each method relaxed both states at those spins, and followed each along the line through the minima, with closed shells kept unpolarised. Lower electronic states were searched for at both minima's structures, and not at the other points. The points take a looser SCF tolerance than the default, which moved a test's energy by under 0.2 meV. Where the carrier leaves its orbital on the defect, the difference of the two curves is extended as a straight line. Levels have Kumagai and Oba's correction (Phys. Rev. B 89, 195205), and count from that method's own band edges. The ions beyond the cell are added, as a second vibration that a point charge displaces, to the relaxation energies, Huang–Rhys factors, light, barriers and cross-sections. Cross-sections follow Alkauskas, Yan and Van de Walle (Phys. Rev. B 90, 075202), on each method's anharmonic curves. All take HSE06's electron–phonon coupling with the bands within 26 meV of the edge, uncorrected for the cell's charge, and a point charge's Sommerfeld factor at HSE06's harmonic mean mass. That analysis is by our own code. There is no spin–orbit coupling, dispersion term, vibrational entropy or narrowing of the gap by vibrations.", "lab_check": {"result": "This kind missed most of the marks that were set before it was compared with measurements. Only its levels passed. The figures are HSE06's, mostly for Si, Ge and GaN, and no gate oxide or silicon nitride was checked.", "levels": "Passed in HSE06 and DD-r²SCAN, and missed in the other two. 55 of 57 were found, and missed by 0.13 eV on average (10% of the gap), and by up to 0.67. DD-r²SCAN's missed by 0.13, HISS's by 0.18 and r²SCAN's by 0.28. Differences within a host missed by 0.14 eV, which is 90% of their mean size, though those over 0.2 eV had the right sign in 93% of pairs. The only three in oxides (Ga₂O₃ and ZnO) were all about 0.4 eV too shallow (34 to 71% of their depth). HSE06's gaps of GaN and AlN are 8% too narrow, and the other hybrids' 5 to 16% too wide. Oxides' gaps may be further off.", "relaxation_energies": "Missed. 20 were too large by 0.17 eV on average (53% of the measured mean), as an offset and not a factor, and the other hybrids' were larger still. In GaN about 0.07 eV of that comes from how the measured ones are defined. Changes within a host were good to 28%, and those over 0.1 eV had the right sign in 96% of pairs. Ten phonon energies were 37% too low, largely as they leave out the ions beyond the cell.", "light": "Missed. All 16 energies were too low, by 0.45 eV on average (17%; DD-r²SCAN's missed by 12% and HISS's by 11%) and by up to 1.3 in ZnO, though changes over 0.2 eV within a host all had the right sign. Ten widths in GaN were within 11% on average, but their order was unreliable.", "cross_sections": "Missed badly. 30 of 44 got a value. The 16 that release under three times their relaxation energy were off by a median factor of 10, and by up to 10⁵. The other 14 were off by a median factor of about 6,000, and by up to 10¹⁰ or more, nearly all too low, as were all 7 at attractive centres.", "barriers": "Missed. The cross-sections' own had a value for only 11, which missed by 0.02 eV on average, or as much as their size. Of the 16 classical barriers on the curves, 8 were under 0.1 eV, and the rest were 0.12 to 2.3 eV. So a high barrier or a small cross-section here doesn't show that the real capture is slow."}, "known_error": "A random sample, of 69 levels of 25 defects, was repeated in HSE06 in a cell about twice as large, at one k-point. In gaps over 2 eV the levels moved by 0.3% of the gap on average, the relaxation energies by 1.5% of their mean and the barriers by 5% of theirs. In narrower gaps those were 1.3%, 7% and 27%, the last mostly in a few cases. Cross-sections typically moved under twofold, but at worst by over 10⁵ (in Ge). By the later, fuller set of those repeats, about one in nine distances between the minima, and one in seven Huang–Rhys factors, moved by 10% or more. Searching 26 crossings in all coordinates changed their barriers by about 20% of their mean, and lowered 5 by over 0.1 eV. In a small cell, VASP's HSE06 repeated 172 sums of the two relaxation energies to 0.3% of their mean in the wider gaps, and to 0.5% in the narrower. In one more it ended in another electronic state, and was 55% higher. A barrier that rests on an extended curve is rough. Searching 47 defects again, with three times the random moves, found a state that was over 0.1 eV lower at 5 of their 154 stable charges (3%), all in oxides.", "definitions": "Q is the mass-weighted distance along the straight line from the higher charge's minimum (x = 0) to the lower's (x = 1). A charge's relaxation energy is its energy at the other's structure above its own minimum. Its phonon energy is from the cell's curvature along Q about that minimum, and its Huang–Rhys factor counts the phonons in its relaxation. A barrier on the curves is the least classical energy at which the two states meet, with the carrier at its band's edge. Tunnelling or a crossing off the line can make a real activation energy far lower, and a repulsive centre's field adds to it. Marcus's is (released − λ)²/4λ, for the mean relaxation energy λ, where the two are within twofold. A capture is inverted if it releases more than the final charge's relaxation energy. Light's energies are vertical ones, between the level and that band's edge. They're given where they lie in the gap and both charges keep the carrier on the defect, and don't show that it glows. A width is at half height, for a Gaussian. It takes one vibration along the line for all those in the cell, and so is narrower than they would give wherever soft and stiff ones both take part. A cross-section is for direct capture by many phonons alone, into one final structure, and is the coefficient over √(3kT/m), with the density-of-states mass. It leaves out capture through excited or hydrogen-like states, other vibrations, Auger capture and light, so a real one can be far larger. The carrier is taken to be in its band, though many oxides trap holes by themselves. A host's atom between the sites, with an empty site beside it, has sometimes just swung aside by about 1 Å, with its bonds whole. A small v is a vacancy.", "notes_with_values_in_HSE06_unless_they_name_another_method": ["In this host HSE06 traps a hole with no defect, about 0.11 eV from its band's edge. So a defect binds one only by as much as its level is deeper than that."], "band_gap_eV": {"HSE06": 5.72, "DD-r²SCAN": 6.58, "HISS": 6.58, "r²SCAN": 4.59}, "level_above_valence_band_eV": {"HSE06": 4.81, "DD-r²SCAN": 5.38, "HISS": 5.54, "r²SCAN": 4.08}, "distance_between_the_minima_u½Å": {"HSE06": 2.96, "DD-r²SCAN": 2.91, "HISS": 2.94, "r²SCAN": 2.87}, "longest_move_of_an_atom_Å": {"HSE06": 0.15, "DD-r²SCAN": 0.15, "HISS": 0.15, "r²SCAN": 0.15}, "part_of_each_relaxation_energy_from_ions_beyond_the_cell_eV": 0.28, "states": [{"charge": -2, "net_spin_μB": 1, "structure_in_HSE06": "One B lies between the sites, with 1 O at 1.48 Å and 5 Hf at 2.26 to 2.83 Å.", "relaxation_energy_eV": {"HSE06": 1.04, "DD-r²SCAN": 1.06, "HISS": 1.1, "r²SCAN": 0.98}, "phonon_energy_meV": {"HSE06": 27, "DD-r²SCAN": 28, "HISS": 28, "r²SCAN": 27}, "Huang_Rhys_factor": {"HSE06": 31.0, "DD-r²SCAN": 31.0, "HISS": 32.0, "r²SCAN": 29.0}}, {"charge": -3, "net_spin_μB": 0, "structure_in_HSE06": "One B lies between the sites, with 1 O at 1.59 Å and 5 Hf at 2.24 to 2.71 Å.", "relaxation_energy_eV": {"HSE06": 1.0, "DD-r²SCAN": 1.03, "HISS": 1.07, "r²SCAN": 0.93}, "phonon_energy_meV": {"HSE06": 27, "DD-r²SCAN": 28, "HISS": 28, "r²SCAN": 27}, "Huang_Rhys_factor": {"HSE06": 30.0, "DD-r²SCAN": 30.0, "HISS": 31.0, "r²SCAN": 27.0}}], "electron_capture": {"reaction": "B_i(-2) + e⁻ → B_i(-3)", "centre": "repulsive", "energy_released_eV": {"HSE06": 0.91, "DD-r²SCAN": 1.2, "HISS": 1.03, "r²SCAN": 0.51}, "barrier_on_the_curves_eV": {"HSE06": 0.0, "DD-r²SCAN": 0.01, "HISS": 0.0, "r²SCAN": 0.05}, "Marcus's_barrier_eV": {"HSE06": 0.0, "DD-r²SCAN": 0.01, "HISS": 0.0, "r²SCAN": 0.05}, "emitted_light_eV": {"DD-r²SCAN": 0.18}, "absorbed_light_that_frees_the_carrier_eV": {"HSE06": 1.94, "DD-r²SCAN": 2.26, "HISS": 2.13, "r²SCAN": 1.49}, "direct_multiphonon_cross_section_at_300_K_cm²": {"HSE06": 6.9e-19, "DD-r²SCAN": 6.4e-19, "HISS": 7.2e-19, "r²SCAN": 1e-19}, "its_range_among_the_hybrids_in_decades": 0.1, "in_HSE06": {"coupling_eV_per_u½Å": 0.014, "coupling_taken_at": "B_i(-3)", "Sommerfeld_factor_at_300_K": 0.00016, "coefficient_at_300_K_cm³_per_s": 6.5e-12, "cross_section_cm²": {"150 K": 5.8e-20, "450 K": 2e-18}, "its_activation_energy_near_300_K_eV": 0.08}}, "hole_capture": {"reaction": "B_i(-3) + h⁺ → B_i(-2)", "centre": "attractive", "energy_released_eV": {"HSE06": 4.81, "DD-r²SCAN": 5.38, "HISS": 5.54, "r²SCAN": 4.08}, "barrier_on_the_curves_eV": {"HSE06": "over 2.5", "DD-r²SCAN": "over 2.5", "HISS": "over 2.5", "r²SCAN": "over 2.5"}, "Marcus's_barrier_eV": {"HSE06": "over 2.5", "DD-r²SCAN": "over 2.5", "HISS": "over 2.5", "r²SCAN": "over 2.5"}, "emitted_light_eV": {"HSE06": 3.78, "DD-r²SCAN": 4.32, "HISS": 4.45, "r²SCAN": 3.09}, "its_width_at_0_K_eV": {"HSE06": 0.49, "DD-r²SCAN": 0.49, "HISS": 0.5, "r²SCAN": 0.48}, "absorbed_light_that_frees_the_carrier_eV": {"DD-r²SCAN": 6.4}, "doubts_on_the_cross_section": "In HSE06 the capture releases over three times its relaxation energy, where one vibration gives far too little, and other routes usually take over. An attractive centre often captures much faster through its hydrogen-like states.", "direct_multiphonon_cross_section_at_300_K_cm²": {"HSE06": "under 1e-24", "DD-r²SCAN": "under 1e-24", "HISS": "under 1e-24", "r²SCAN": "under 1e-24"}, "in_HSE06": {"coupling_eV_per_u½Å": 0.0042, "coupling_taken_at": "B_i(-2)", "Sommerfeld_factor_at_300_K": 45.0}}, "agreement_between_methods": {"the_level_lies": {"in the gap's upper half": "HSE06, DD-r²SCAN, HISS and r²SCAN"}, "the_lower_barrier_on_the_curves_is": {"the electron's": "HSE06, DD-r²SCAN, HISS and r²SCAN"}, "the_electron's_capture_is": {"not inverted": "HSE06, HISS and r²SCAN", "inverted": "DD-r²SCAN"}, "the_hole's_capture_is": {"inverted": "HSE06, DD-r²SCAN, HISS and r²SCAN"}, "range_of_λ_among_the_hybrids_as_percent_of_its_mean": 6}, "atoms_in_HSE06": {"orbital_that_takes_the_carrier": "By Löwdin's projections at x = 0.5 and one k-point, which can make like atoms differ, it has 36% on B1 (mostly p), 19% on Hf3 (mostly d), 8% on Hf1 (mostly d), 5% on Hf4 (mostly d) and 5% on O1 (mostly p), and 2% on the half of the atoms that is furthest from the defect.", "bonds_and_near_distances_that_change_most_Å_from_-2_to_-3": ["Hf3–B1 2.559 → 2.356", "Hf3–O8 2.289 → 2.462", "Hf5–B1 2.830 → 2.713", "O1–B1 1.483 → 1.588", "Hf3–O7 2.157 → 2.256", "Hf3–O1 2.247 → 2.150"], "columns": "atom | place at x = 0, in Å from the defect's middle | move to x = 1, in Å | moments at x = 0 and 1, in μB | Bader charges likewise", "nearest_atoms": ["B1 | 0.00 0.00 0.00 | 0.07 0.05 0.05 | 0.31 0.00 | -0.42 -0.85", "O1 | -0.70 -1.02 0.81 | -0.01 -0.04 0.05 | 0.10 0.00 | -1.52 -1.44", "Hf1 | -2.17 0.50 0.36 | 0.06 -0.01 -0.02 | 0.07 0.00 | 2.51 2.48", "Hf2 | 0.76 -2.18 -0.12 | -0.02 0.03 0.00 | 0.02 0.00 | 2.58 2.58", "Hf3 | 0.24 0.06 2.55 | 0.01 0.04 -0.15 | 0.18 0.00 | 2.66 2.52", "O2 | 1.38 1.70 1.47 | 0.06 0.07 0.05 | 0.06 0.00 | -1.41 -1.41", "Hf4 | 1.00 0.02 -2.46 | -0.05 -0.01 0.03 | 0.05 0.00 | 2.69 2.65", "O3 | 1.78 1.57 -1.22 | -0.02 -0.01 0.01 | 0.00 0.00 | -1.41 -1.41", "O4 | 0.03 -1.71 -2.07 | 0.02 -0.05 -0.04 | 0.03 0.00 | -1.35 -1.36", "O5 | 1.84 -1.11 1.65 | 0.07 -0.03 0.01 | 0.02 0.00 | -1.41 -1.41", "O6 | -1.37 2.39 -0.18 | -0.02 0.00 -0.01 | 0.00 0.00 | -1.36 -1.36", "Hf5 | 2.77 0.42 0.41 | -0.03 -0.01 0.03 | 0.05 0.00 | 2.72 2.68", "O7 | 0.88 1.50 4.01 | 0.01 0.01 0.02 | 0.00 0.00 | -1.41 -1.42", "O8 | 1.38 -1.00 4.23 | 0.04 -0.03 0.02 | 0.01 0.00 | -1.41 -1.41"]}, "curves_in_HSE06": {"columns": "x | Q in u½Å | the cell's energy in eV above its own minimum, of B_i(-2) | of B_i(-3). Brackets mark a point that the curve leaves out, as one charge's electrons are changing their state there or before it, and a dash one that wasn't obtained.", "points": ["-2.73 | -8.09 | (4.509) | –", "-1.36 | -4.04 | (1.336) | –", "-0.88 | -2.62 | 0.596 | (2.180)", "-0.43 | -1.27 | 0.141 | 1.397", "0.00 | 0.00 | 0.000 | 0.719", "0.25 | 0.74 | 0.048 | 0.413", "0.50 | 1.48 | 0.190 | 0.187", "0.75 | 2.22 | 0.425 | 0.048", "1.00 | 2.96 | 0.753 | 0.000", "1.43 | 4.24 | 1.532 | 0.148", "1.86 | 5.51 | 2.591 | 0.613", "2.28 | 6.77 | 3.948 | 1.417", "2.71 | 8.03 | 5.674 | 2.621"]}, "host_crystal": {"primitive_cell_Å": ["5.1136 0.0000 -0.0068", "0.0000 5.1816 0.0000", "-0.8647 0.0000 5.2237"], "supercell_matrix": [[-1, 2, -1], [1, 2, 1], [2, -1, -1]], "nearest_image_Å": 12.4, "means_over_directions_in_r²SCAN": {"optical_permittivity": 4.55, "static_permittivity": 17.6, "mean_longitudinal_optical_phonon_meV": 83}, "masses_of_one_band_and_valley_in_HSE06": {"electron": {"density_of_states": 1.6, "harmonic_mean": 1.3}, "hole": {"density_of_states": 3.1, "harmonic_mean": 2.7}}}, "notes_on_the_results": {"notes_with_values_in_HSE06_unless_they_name_another_method": ["B_i(-2) is never the lowest charge (a negative U), by at least 0.18 eV: -1 and -3 are equal at 4.93 eV from the valence band's edge.", "This B_i(-3) lies 0.07 eV above the lowest that was found at that charge, and so is metastable. The level between the two charges' lowest states is at 4.75 eV from the valence band's edge."]}, "run_times": ["HSE06 relaxation and search for lower electronic states in our DFT code, 4 runs (145 atoms): 34 to 40 s each on one H200.", "HSE06 in our DFT code: both charges' relaxations, the points of both curves, and the searches for lower electronic states (145 atoms): 231 s on one H200.", "HSE06 relaxation of the perfect supercell, and band edges in the primitive cell, in our DFT code (144 atoms): 19 s on one H200.", "HSE06 electron–phonon couplings with the band edges in our DFT code (145 atoms): 163 s on one H100.", "DD-r²SCAN in our DFT code: both charges' relaxations, the points of both curves, and the searches for lower electronic states (145 atoms): 326 s on one H200.", "DD-r²SCAN relaxation of the perfect supercell, and band edges in the primitive cell, in our DFT code (144 atoms): 17 s on one H200.", "HISS in our DFT code: both charges' relaxations, the points of both curves, and the searches for lower electronic states (145 atoms): 330 s on one H100.", "HISS relaxation of the perfect supercell, and band edges in the primitive cell, in our DFT code (144 atoms): 49 s on one H200.", "r²SCAN in our DFT code: both charges' relaxations, the points of both curves, and the searches for lower electronic states (145 atoms): 987 s on 32 vCPUs (AMD EPYC).", "r²SCAN relaxation of the perfect supercell, and band edges in the primitive cell, in our DFT code (144 atoms): 20 s on 32 vCPUs (AMD EPYC)."]}